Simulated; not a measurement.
{"formula": "Li4CoPtO6", "space_group": "C2", "property": "band gap", "method": {"name": "HSE06, without phonons or spin–orbit coupling, but for the values that name the coupling", "program": "dft", "known_error": "In our tests on 44 magnetic insulators of 3d metals, HSE06 missed the measured gap, mostly an edge of absorption, by 0.7 eV on average, and was usually too wide."}, "notes": ["The least direct gap is taken within one spin.", "That is with the moments along c, and is only an estimate, since a magnet's band edges may be other states in the two methods.", "Coordinates of k are in the reciprocal axes of the conventional cell.", "The remaining notes are on the crystal's structure and ground state.", "r²SCAN+U can choose the wrong magnetic order, or give one to a crystal that really has none."], "caution": "The crystal's structure or ground state is in some doubt; see the notes after the results.", "values": {"band_gap_eV": 2.21, "gap_type": "indirect", "valence_top_at": "zone-boundary point k = (0, 1, 0)", "conduction_bottom_at": "zone-boundary point k = (0, 1, 0.5)", "least_direct_gap_eV": 2.41, "least_direct_gap_at": "zone-boundary point k = (0, 1, 0)", "band_gap_with_spin_orbit_eV": 2.14, "sizes_of_the_largest_moments_within_atomic_spheres_μB": {"Co": 1.08}}, "structure": {"cell": {"a": 5.027, "b": 8.72, "c": 4.995, "beta": 109.59}, "sites": [["Li", "2a", 0, 0, 0], ["Li", "2a", 0, 0.3252, 0], ["Li", "2a", 0, 0.6735, 0], ["Li", "2b", 0, 0.1645, 0.5], ["Co", "2b", 0, 0.8318, 0.5], ["Pt", "2b", 0, 0.4985, 0.5], ["O", "4c", 0.2267, 0.6736, 0.7295], ["O", "4c", 0.2375, 0.8353, 0.275], ["O", "4c", 0.2374, 0.9856, 0.7284]], "relaxed_in": "r²SCAN+U (U = 2.3 eV on Co)", "starting_structure": "a calculated one from the Open Quantum Materials Database"}, "ground_state": {"method": "r²SCAN+U", "program": "dft", "energy_above_hull_meV_per_atom": 3, "band_gap_eV": 1.01, "band_gap_with_spin_orbit_eV": 0.95, "magnetic_order": "ferromagnetic", "kind_of_order_is_decided_in_this_method": false}, "notes_on_the_results": {"notes": ["Both edges belong to the majority spin.", "The gap with spin–orbit coupling is HSE06's, less the 0.07 eV that the coupling takes from the gap in r²SCAN+U on this structure.", "The remaining notes are on the crystal's structure and ground state.", "The magnetic order is undecided, since the lowest states are too close to rank with confidence."]}, "run_times": {"this_property": ["HSE06 single point with band energies (12 atoms, 80 k-points, bands at 5 k-points, spin-polarised): 30 s on 16 vCPUs (AMD EPYC)."]}}